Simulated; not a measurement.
{"formula": "CaMgB14", "space_group": "Imma", "property": "point defect", "of": {"defect": "Ca vacancy"}, "method": {"name": "r²SCAN supercell at one k-point, searched from several starting structures in PBEsol, corrected for its size, and set against HSE06's band edges", "program": "VASP 6.6.1, with our DFT code for the band edges and the permittivity, and pydefect 0.10.1 for the correction"}, "notes": ["Charges from +2 to −2 were calculated, in a supercell of 128 atoms whose images lie 10.2 Å apart. There, at one mean-value k-point, away from Γ, VASP relaxed twelve defect structures with PBEsol, and then, with r²SCAN, the best at each charge that the defect held. A relaxation stops, often at its first step in the second functional, once it is predicted to gain under 4 meV more in the first or 8 meV in the second, and that gain is counted. One that runs out of steps may have up to 50 meV left. The size correction (after Kumagai and Oba) uses a static permittivity of 11.5 to 12.6 by axis.", "The remaining notes are on the crystal's structure and ground state.", "The gap in r²SCAN is typically 20 to 30% too narrow, by our tests."], "caution": "Some of these results are doubtful; see the notes after them.", "values": {"host_band_gap_eV": 1.77, "stable_charges": [1, 0, -1, -2], "transition_levels": [{"charges": "+1/0", "above_valence_band_eV": 0.4, "below_conduction_band_eV": 1.37}, {"charges": "0/-1", "above_valence_band_eV": 0.72, "below_conduction_band_eV": 1.05}, {"charges": "-1/-2", "above_valence_band_eV": 1.29, "below_conduction_band_eV": 0.48}], "formation_energy_with_fermi_level_at_valence_band_top_eV": {"+2": 1.12, "+1": 0.41, "0": 0.81, "-1": 1.53, "-2": 2.82}, "formation_energy_with_fermi_level_in_mid_gap_eV": 0.65, "growth_for_these_energies": {"favours_the_defect": "most", "chemical_potentials_from_elements_at_0_K_eV": {"Ca": -3.26}, "in_equilibrium_with": ["the phases into which the crystal would decompose, in its place", "solid CaB₆ from the Materials Project", "solid Mg₂B₂₅ (structure by analogy)", "solid MgB₇ from the Materials Project"]}, "unpaired_electrons": {"+1": 1, "0": 0, "-1": 1, "-2": 0}, "capture_of_a_carrier": {"charge_before": 0, "captures": "electron", "zero_phonon_line_eV": 1.05, "relaxation_energy_eV": 0.38, "mean_phonon_energy_meV": 68, "huang_rhys_factor": 5.6, "classical_barrier_to_nonradiative_capture_eV": 0.3, "emission_peak_if_radiative_eV": 0.67, "emission_width_at_300_K_eV": 0.41}}, "structure": {"cell": {"a": 5.929, "b": 10.632, "c": 8.256}, "sites": [["Ca", "4e", 0, 0.25, 0.6395], ["Mg", "4c", 0.25, 0.25, 0.25], ["B", "8h", 0, 0.0829, 0.1716], ["B", "8h", 0, 0.1374, 0.3763], ["B", "8h", 0, 0.1654, 0.973], ["B", "16j", 0.158, 0.0599, 0.8392], ["B", "16j", 0.2482, 0.0772, 0.0455]], "relaxed_in": "r²SCAN", "starting_structure": "a calculated one from the Alexandria database"}, "ground_state": {"method": "r²SCAN", "program": "our DFT code", "energy_above_hull_meV_per_atom": 22, "magnetic_order": "none"}, "notes_on_the_results": {"notes": ["Aligned by the mean electrostatic potential, HSE06's valence-band top lies 0.38 eV below r²SCAN's, and its conduction-band bottom 0.10 eV above r²SCAN's, whose gap is 1.29 eV with the supercell's settings. Unless it is said below, a deep level stays put while those edges move, so its depth changes by that edge's shift.", "At a charge of 0, its 16 nearest B (at first 2.48 to 2.90 Å away) move by up to 0.2 Å outwards. At a charge of −1, with one unpaired electron and 53% of the atoms' spin on two B, its 16 nearest B (at first 2.48 to 2.90 Å away) move by under 0.05 Å on average. At a charge of +1, with one unpaired electron and 47% of the atoms' spin on two B, its 16 nearest B (at first 2.48 to 2.90 Å away) move by up to 0.2 Å outwards. At a charge of −2, its 16 nearest B (at first 2.48 to 2.90 Å away) move about 0.05 Å inwards.", "These energies put the crystal 22 meV per atom above its competing phases of other formulas, which is within the functional's error, so it is taken as level with them, which narrows the chemical potentials' range or fixes them.", "At a charge of 0 the defect can capture an electron from the conduction-band bottom, which frees 1.05 eV. The atoms then move, by 0.9 amu^½ Å in mass-weighted distance, and give 0.38 eV to phonons, so the emission peaks at 0.67 eV. Of that relaxation, 0.04 eV is the correction for the cell's size, mostly for the ions' polarisation beyond it. The motion and its forces are only those within the cell. By the forces that set off that motion, the phonons' mean energy is 68 meV, and so the Huang–Rhys factor is 5.6. That makes the band 0.38 eV wide at half its height in the cold, and 0.41 eV at 300 K. The two states' parabolas cross 0.30 eV up, which is the classical barrier to capture without light. Any error in HSE06's gap passes into these energies. Stiff modes rule the phonons' mean energy, so the Huang–Rhys factor is a lower bound. In our tests in GaN, this method's emission peaks were 0.15 to 0.9 eV too low.", "With the Fermi level less than 0.36 eV below the conduction-band bottom its energy is below zero, so it would form until it had pushed the Fermi level back.", "At a charge of +2, where it isn't stable, the last carriers may be the band's own, which only so small a cell holds near the defect."], "on_the_method": {"known_error": "This sort of defect wasn't checked systematically, but donors' levels deeper than 0.1 eV were 0.4 eV from measured ones on average, and anion vacancies' 0.6 eV; formation energies were 0.5 eV off for Schottky and Frenkel pairs, nearly all in halides, and a like calculation of neutral oxygen vacancies was 0.8 eV off."}}, "run_times": {"this_property": ["Our DFT code, r²SCAN single point (32 atoms, 45 k-points): 6 s on 4 vCPUs (AMD EPYC).", "Our DFT code, HSE06 single point with band energies (32 atoms, 75 k-points, bands at 5 k-points): 2.4 min on 16 vCPUs (AMD EPYC).", "Our DFT code, r²SCAN single point with band energies (32 atoms, 75 k-points, bands at 4 k-points): 9 s on 4 vCPUs (AMD EPYC).", "Our DFT code, r²SCAN DFPT Γ-point phonons, permittivity and Born charges with their ground state (32 atoms, 72 k-points, further k-points of its own for the field's response): 73 s on 16 vCPUs (AMD EPYC).", "pydefect, finite-size charge corrections, 16 runs: 2 to 4 s each on 4 vCPUs, summing to 38 s.", "Its runs, timed or not, include those on the perfect crystal, and any on an element, but not those behind its hull of competing phases."]}}